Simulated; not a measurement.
{"formula": "C2H4Li2N2O6S", "space_group": "P2_1/c", "property": "relaxed structure and formation energy", "method": {"name": "r²SCAN+rVV10", "program": "dft", "known_error": "On molecular and organic crystals with hydrogen in our tests, none with a Hubbard U, it put 14 formation energies 0.1 eV per atom below their measured enthalpies, and made volumes 5% too small, on average. Its competing phases and elements may have used any of our builds. Put on one zero, their energies agreed within 0.13 meV per atom in nine of ten, but about one magnetic run in fifty ended in another state."}, "notes": ["The hull is built from a list of measured and predicted phases of these elements, in the same method. Most of those were relaxed by a learned potential and then loosely by DFT, which in a few left the potential's cell as it was.", "The formation energy leaves out zero-point energy, which matters with so much hydrogen.", "An organic compound can lie far above the hull and still keep, since its bonds change only over high barriers.", "The groups are judged by their atoms' distances, and leave out bonds to metals.", "A label such as Li1 counts that element's sites, in the structure's order.", "The formation energy is relative to bcc Li, graphite, O₂ molecules, N₂ molecules, H₂ molecules and orthorhombic S₈.", "Our list of phases has no other structure of this formula, so none was compared.", "The gap in r²SCAN+rVV10 is typically 20 to 30% too narrow, by our tests."], "values": {"formation_energy_eV_per_atom": -1.125, "energy_above_hull_meV_per_atom": 139, "cohesive_energy_eV_per_atom": 4.52, "band_gap_eV": 3.82, "gap_is_direct": true, "least_direct_gap_eV": 3.82, "density_g_per_cm3": 2.07, "volume_Å3_per_atom": 9.36, "magnetic_order": "none", "covalent_groups_of_non_metals_per_formula_unit": {"C2N2O4S": 1, "H2O": 2}, "dimensions_of_bonding": 3, "is_polar": false, "nearest_neighbours_Å": {"O–H": 0.97, "C–O": 1.23, "C–N": 1.33, "O–S": 1.45, "Li–O": 1.95}, "neighbours": {"Li1": "6 O at 1.99 to 2.39 Å [LiO₆ octahedron, uneven bonds, angles 78 to 105°]", "Li2": "5 O at 1.95 to 2.15 Å [LiO₅ trigonal bipyramid]", "C1 and C2": "1 O at 1.23 to 1.24 Å, 1 N at 1.33 to 1.35 Å (O–C–N 127 to 128°) and 1 C at 1.55 Å", "O1 and O3": "2 H at 0.97 to 0.98 Å (104 to 105° apart) and 2 Li at 1.95 to 2.10 Å (Li–O–Li 93 to 104°)", "O2": "1 C at 1.23 Å and 2 Li at 2.03 and 2.39 Å", "O4": "1 S at 1.45 Å and 1 Li at 2.14 Å", "O5": "1 S at 1.45 Å and 2 Li at 2.15 and 2.26 Å", "O6": "1 C at 1.24 Å and 2 Li at 1.98 and 2.07 Å", "N1 and N2": "1 C at 1.33 to 1.35 Å and 1 S at 1.62 to 1.64 Å (C–N–S 107 to 108°)", "H1": "1 O at 0.97 Å, facing 1 O at 2.11 Å (O–H···O 143°)", "H2, H3 and H4": "1 O at 0.98 Å, facing 1 N at 1.77 to 1.91 Å (O–H···N 174 to 176°)", "S": "2 O at 1.45 Å (113° apart) and 2 N at 1.62 and 1.64 Å"}, "shortest_distances_of_other_pairs_Å": {"Li–Li": 3.02}, "lowest_mixture_of_other_formulas": [{"formula": "NH4LiSO4", "space_group": "Pca2_1", "share_of_atoms": 0.518, "formation_energy_eV_per_atom": -1.291}, {"formula": "C3H3O3N3", "space_group": "C2/c", "share_of_atoms": 0.188, "formation_energy_eV_per_atom": -0.711, "structure_is_from": "the Materials Project"}, {"formula": "Li2CO3", "space_group": "C2/c", "share_of_atoms": 0.141, "formation_energy_eV_per_atom": -2.05, "structure_is_from": "the Materials Project"}, {"formula": "Li2SO4", "space_group": "P2_1/c", "share_of_atoms": 0.082, "formation_energy_eV_per_atom": -2.073, "structure_is_from": "the Materials Project"}, {"formula": "C", "share_of_atoms": 0.047}, {"formula": "N2", "space_group": "P4_2/mnm", "share_of_atoms": 0.024, "formation_energy_eV_per_atom": -0.047, "structure_is_from": "the Materials Project"}], "energy_above_that_mixture_meV_per_atom": 139}, "measured": ["Measured at 110 K: a = 7.239 Å, b = 11.185 Å, c = 9.786 Å and β = 124.27° (McOwen et al., Acta Crystallographica E, 2012; COD 2236567). The relaxed volume is 2.8% smaller. In the measured cell, the relaxed fractional coordinates put every atom but H within 0.05 Å of its measured place, and every H within 0.23 Å. A measured place of H is often rough, above all where it was found with X-rays, which hardly see H and put it too near the atom that it is bonded to.", "Measured: volume 9.63 Å³/atom (110 K, diffraction)."], "structure": {"cell": {"a": 7.205, "b": 11.042, "c": 9.683, "beta": 124.25}, "sites": [["Li", "4e", 0.2116, 0.0497, 0.1834], ["Li", "4e", 0.2103, 0.0128, 0.5017], ["C", "4e", 0.3009, 0.6281, 0.4996], ["C", "4e", 0.4773, 0.0885, 0.8381], ["O", "4e", 0.0613, 0.6223, 0.062], ["O", "4e", 0.1186, 0.5938, 0.4689], ["O", "4e", 0.1401, 0.5709, 0.8002], ["O", "4e", 0.2955, 0.1934, 0.0796], ["O", "4e", 0.3419, 0.1515, 0.4244], ["O", "4e", 0.4782, 0.0237, 0.734], ["N", "4e", 0.2987, 0.1321, 0.8293], ["N", "4e", 0.3401, 0.6999, 0.4064], ["H", "4e", 0.0162, 0.1941, 0.5032], ["H", "4e", -0.0203, 0.5879, 0.7485], ["H", "4e", 0.159, 0.6509, 0.1775], ["H", "4e", 0.2104, 0.6511, 0.8307], ["S", "4e", 0.3887, 0.2243, 0.9851]], "relaxed_in": "r²SCAN+rVV10", "before_relaxation": {"source": "a measured one from the Crystallography Open Database", "space_group": "P2_1/c", "cell": {"a": 7.239, "b": 11.185, "c": 9.786, "beta": 124.27}, "sites": [["Li", "4e", 0.2135, 0.0512, 0.1824], ["Li", "4e", 0.2137, 0.0157, 0.5036], ["C", "4e", 0.3011, 0.6285, 0.5012], ["C", "4e", 0.478, 0.0898, 0.8378], ["O", "4e", 0.0609, 0.6215, 0.0617], ["O", "4e", 0.1196, 0.5939, 0.4709], ["O", "4e", 0.142, 0.5672, 0.8025], ["O", "4e", 0.2982, 0.1919, 0.0766], ["O", "4e", 0.3443, 0.1539, 0.4253], ["O", "4e", 0.4792, 0.0252, 0.7349], ["N", "4e", 0.2999, 0.1334, 0.8284], ["N", "4e", 0.3396, 0.6998, 0.4088], ["H", "4e", 0.003, 0.1828, 0.496], ["H", "4e", 0.012, 0.5804, 0.7543], ["H", "4e", 0.142, 0.6436, 0.154], ["H", "4e", 0.202, 0.6334, 0.8304], ["S", "4e", 0.3911, 0.2233, 0.9838]]}}, "notes_on_the_results": {"notes": ["DFT reaches this structure both by itself and after a learned potential has taken the relaxation's first steps. No distortion of lower symmetry was looked for, except any that an order of spins or orbitals brings, so the crystal may be unstable against one.", "Through its 6 O, Li1 shares edges with 2 Li, and corners with 1 Li (Li–O–Li 125°) and 2 S. Through its 5 O, Li2 shares edges with 2 Li, and corners with 1 Li (Li–O–Li 125°) and 1 S. Through its 2 O and 2 N, S shares corners with 3 Li. That count leaves out C.", "The relaxed crystal is itself among the listed phases, and the Materials Project or the COD lists a sample in its space group.", "No moments survive from a start with parallel spins.", "The band gap is direct, at the zone-boundary point k = (0.5, 0, 0). Here k is in the reciprocal axes of the conventional cell."]}, "run_times": {"relaxation_and_ground_state": ["The learned potential PET-MAD, first guess at the structure, which DFT may not use (68 atoms): 31 s on 4 vCPUs (AMD EPYC).", "r²SCAN+rVV10 single point, 3 runs (68 atoms): from 20 s to 22 s (both of those: 20 k-points, spin-polarised) on 16 vCPUs (AMD EPYC), summing to 63 s.", "r²SCAN+rVV10 relaxation, 2 runs (68 atoms, 9 steps): 22 s (12 k-points) and 31 s (20 k-points) on 16 vCPUs (AMD EPYC).", "r²SCAN+rVV10 single point with band energies, 3 runs (68 atoms, 20 k-points): from 15 s (bands at 17 k-points) to 20 s (bands at 68 k-points) on 16 vCPUs (AMD EPYC), summing to 54 s.", "Together these used 47 vCPU-minutes."]}}